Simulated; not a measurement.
{"formula": "Ca3Ir6P5", "space_group": "Pmmn", "property": "electric field gradients and quadrupole couplings", "method": {"name": "r²SCAN", "program": "dft", "known_error": "These runs use's own PAW data, which differ from the ground state's."}, "notes": ["The gradients are for atoms at rest. Vzz is the tensor's principal value of largest size. A coupling is the size of eQVzz/h, for the isotope's tabulated quadrupole moment Q (Stone, IAEA, INDC(NDS)-0833, 2021). A site's number counts its element's sites in the structure's order.", "Spin–orbit coupling is left out, which can move the gradients at and beside Ir. In our tests it moved some heavy elements' by next to nothing, and Bi's in Bi₂Se₃ by over half."], "structure": {"origin_choice": 2, "cell": {"a": 3.839, "b": 12.099, "c": 9.92}, "sites": [["Ca", "2a", 0.25, 0.25, 0.2293], ["Ca", "4e", 0.25, 0.6035, 0.2559], ["Ir", "2b", 0.25, 0.75, 0.0126], ["Ir", "2b", 0.25, 0.75, 0.5324], ["Ir", "4e", 0.25, 0.0808, 0.4758], ["Ir", "4e", 0.25, 0.5461, 0.891], ["P", "2a", 0.25, 0.25, 0.5988], ["P", "4e", 0.25, 0.13, 0.9761], ["P", "4e", 0.25, 0.5755, 0.6602]], "relaxed_in": "r²SCAN", "starting_structure": "a calculated one from the Alexandria database"}, "values": {"sites": {"Ca1": {"Vzz_1e21_V_per_m2": -2.42, "asymmetry": 0.53, "isotope": "43Ca", "quadrupole_coupling_size_MHz": 2.39, "highest_NQR_line_MHz": 0.497}, "Ca2": {"Vzz_1e21_V_per_m2": -1.2, "asymmetry": 0.21, "isotope": "43Ca", "quadrupole_coupling_size_MHz": 1.18, "highest_NQR_line_MHz": 0.252}, "Ir1": {"Vzz_1e21_V_per_m2": 15.1, "asymmetry": 0.25, "Vzz_axis": "along c", "isotope": "191Ir", "quadrupole_coupling_size_MHz": 299, "highest_NQR_line_MHz": 151}, "Ir2": {"Vzz_1e21_V_per_m2": -3.98, "asymmetry": 0.57, "Vzz_axis": "along a", "isotope": "191Ir", "quadrupole_coupling_size_MHz": 78.5, "highest_NQR_line_MHz": 41.3}, "Ir3": {"Vzz_1e21_V_per_m2": 3.09, "asymmetry": 0.79, "Vzz_axis": "towards a neighbouring P", "isotope": "191Ir", "quadrupole_coupling_size_MHz": 61.0, "highest_NQR_line_MHz": 33.5}, "Ir4": {"Vzz_1e21_V_per_m2": 5.87, "asymmetry": 0.69, "Vzz_axis": "along a", "isotope": "191Ir", "quadrupole_coupling_size_MHz": 116, "highest_NQR_line_MHz": 62.3}, "P1": {"Vzz_1e21_V_per_m2": -3.73, "asymmetry": 0.38}, "P2": {"Vzz_1e21_V_per_m2": 4.31, "asymmetry": 0.16}, "P3": {"Vzz_1e21_V_per_m2": 3.92, "asymmetry": 0.49}}}, "ground_state": {"method": "r²SCAN", "program": "dft", "energy_above_hull_meV_per_atom": 80, "magnetic_order": "none"}, "notes_on_the_results": {"notes": ["By Löwdin's projections in the DFT code, Ir1's d orbitals hold 8.09 electrons, and dxy + dx²−y² − (dxz + dyz)/2 − dz² is −0.38, with z along the axis of Vzz; Ir2's d orbitals hold 8.08 electrons, and dxy + dx²−y² − (dxz + dyz)/2 − dz² is +0.11, with z along the axis of Vzz; Ir4's d orbitals hold 8.12 electrons, and dxy + dx²−y² − (dxz + dyz)/2 − dz² is −0.28, with z along the axis of Vzz. These counts move charge from anions to cations, so they compare only between sites with like neighbours, and to about 0.03 electron. A positive imbalance makes Vzz more positive, but uneven p orbitals, which aren't counted, often outweigh it.", "The gradient at Ir1, Ir2, Ir3 and Ir4 is less sure than the known error says.", "At Ca1, Ca2, P1, P2 and P3, a coarser mesh of k-points may change the gradient by up to a quarter, or by 0.04 × 10²¹ V/m² where it is small."]}, "run_times": {"this_property": ["r²SCAN single point with electric field gradients (28 atoms, 216 k-points): 1.9 min on 4 vCPUs (Intel Xeon).", "r²SCAN single point with electric field gradients on a coarser k-mesh as a check (28 atoms, 126 k-points): 2.2 min on 4 vCPUs (Intel Xeon).", "r²SCAN single point (28 atoms, 216 k-points): 56 s on 16 vCPUs (Intel Xeon).", "Together these used 31 vCPU-minutes."]}}